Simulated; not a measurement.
{"formula": "Ba6RhSe2Br3", "space_group": "C2/m", "property": "magnetic ground state among collinear orders", "method": {"name": "r²SCAN+rVV10", "program": "dft", "known_error": "On metals with no moment on V to Ni or in an f shell in our tests, it told rightly whether a magnet has a net moment or is an antiferromagnet in 4 of 7, gave moments to 7 of 18 that have no magnetic order, and made weak magnets' moments several times too large. Its competing phases and elements may have used any of our builds. Put on one zero, their energies agreed within 0.13 meV per atom in nine of ten, but about one magnetic run in fifty ended in another state."}, "notes": ["The moments are spins alone, and a site's is that within a sphere whose radius is about 0.4 of its atom's shortest bond.", "A label such as Ba1 counts that element's sites, in the structure's order.", "The polarisation is averaged over about 0.1 eV.", "r²SCAN+rVV10 can give a metal moments that are too large, or that the real one lacks, and can choose the wrong order."], "caution": "Some of these results are doubtful; see the notes after them.", "values": {"magnetic_order": "ferromagnetic", "kind_of_order_is_decided_in_this_method": true, "net_moment_μB_per_formula_unit": 1.72, "magnetisation_T": 0.046, "site_moments_μB": {"Ba1": 0.08, "Ba2": 0.05, "Rh": -0.08}, "spin_polarisation_at_fermi_level_percent": 36, "list_of_orders": [{"order": "parallel spins", "energy_meV_per_magnetic_atom": 0}, {"order": "no moments", "energy_meV_per_magnetic_atom": 58}]}, "structure": {"cell": {"a": 8.158, "b": 13.91, "c": 8.133, "beta": 109.93}, "sites": [["Ba", "4i", 0.2437, 0, 0.7653], ["Ba", "8j", 0.2269, 0.1544, 0.2179], ["Rh", "2a", 0, 0, 0], ["Se", "4g", 0, 0.3338, 0], ["Br", "2d", 0, 0.5, 0.5], ["Br", "4h", 0, 0.1801, 0.5]], "relaxed_in": "r²SCAN+rVV10", "starting_structure": "a calculated one from the Alexandria database"}, "ground_state": {"method": "r²SCAN+rVV10", "program": "dft", "energy_above_hull_meV_per_atom": 18}, "notes_on_the_results": {"notes": ["By their coarse meshes of k-points, the list's energies can be several meV off.", "This is the lowest state found from seven collinear starts. The list's distances and energies, per Rh, are from rougher runs with fewer k-points, on the structure relaxed from parallel spins. With the two compared states relaxed and with the full k-points, the best other state lies 39 meV per Rh higher. Most of the moment lies outside the spheres of the atoms that count as magnetic, so these energies aren't couplings between those atoms' spins.", "The minority spin has a gap of 1.42 eV, with the Fermi level within 0.05 eV of its upper edge."]}}